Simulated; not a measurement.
{"formula": "Mg2(BO3)F", "space_group": "Pnma", "property": "Seebeck coefficient against doping and temperature", "of": {"carriers": "electrons"}, "method": {"name": "Boltzmann equation at a constant relaxation time, on r²SCAN's bands with spin–orbit coupling", "program": "The DFT code and BoltzTraP2 26.3.1", "known_error": "In our only tests with gaps over 1 eV in r²SCAN, on three oxides and TiCoSb, whose gaps reach 2.2 eV, it fell short of all 14 measured coefficients, typically by a third. Our checks add no k-points between the lines that a note describes, so a value can occasionally be off by several times what they show, above all where many bands cross near an edge, as in a supercell."}, "notes": ["Each mass is that of one parabolic band with as many electrons and the same conductivity or Seebeck coefficient.", "The values without an axis are for grains of all orientations side by side.", "While one sign of carrier conducts, the coefficient depends on how the relaxation time changes with energy, and not on its length. The second set of values has scattering in proportion to the density of states, which in doped crystals missed measurements by more, nearly always falling short, and sometimes had the wrong sign.", "The highest power factor is sought among the dopings of 10¹⁷ to 10²¹ per cm³ that give the coefficient the carriers' own sign, and leave the Fermi level within 0.5 eV of the gap.", "Doping only moves the Fermi level in the static crystal's bands, which is crude at 10²¹ per cm³. Phonon drag and polarons are left out, and whether the crystal can be so doped or so heated isn't calculated.", "The remaining notes are on the crystal's structure and ground state.", "The gap in r²SCAN is typically 20 to 30% too narrow, by our tests."], "values": {"net_doping_per_cm3": [1e+18, 1e+19, 1e+20, 1e+21], "seebeck_coefficient_microvolt_per_K": {"300 K": [-398, -208, -65, null], "600 K": [-488, -293, -120, null], "900 K": [-542, -345, -162, null]}, "seebeck_coefficient_with_scattering_by_density_of_states_microvolt_per_K": {"300 K": [-354, -168, -42, null], "600 K": [-442, -248, -84, null], "900 K": [-493, -297, -120, null]}, "seebeck_coefficient_by_axis_microvolt_per_K": {"a": {"300 K": [-398, -208, -65, null], "600 K": [-487, -292, -119, null], "900 K": [-541, -344, -162, null]}, "b": {"300 K": [-398, -208, -66, null], "600 K": [-489, -294, -121, null], "900 K": [-543, -346, -163, null]}, "c": {"300 K": [null, null, -65, null], "600 K": [-487, -292, -119, null], "900 K": [-540, -344, -161, null]}}, "conductivity_over_relaxation_time_1e18_per_ohm_m_s": {"300 K": [0.059, 0.59, 5.7, null], "600 K": [0.058, 0.58, 5.6, null], "900 K": [0.057, 0.57, 5.5, null]}, "conductivity_over_relaxation_time_by_axis_1e18_per_ohm_m_s": {"a": {"300 K": [0.051, 0.5, 4.9, null], "600 K": [0.049, 0.49, 4.8, null], "900 K": [0.048, 0.48, 4.7, null]}, "b": {"300 K": [0.074, 0.73, 7.2, null], "600 K": [0.072, 0.72, 7.1, null], "900 K": [0.071, 0.71, 7.0, null]}, "c": {"300 K": [null, null, 5.1, null], "600 K": [0.052, 0.52, 5.0, null], "900 K": [0.051, 0.5, 4.9, null]}}, "fermi_level_above_the_conduction_band_bottom_eV": {"300 K": [-0.05, 0.01, 0.16, null], "600 K": [-0.16, -0.04, 0.14, null], "900 K": [-0.29, -0.11, 0.12, null]}, "conductivity_mass_in_electron_masses": {"300 K": [0.48, 0.48, 0.49, null], "600 K": [0.49, 0.49, 0.5, null], "900 K": [0.5, 0.5, 0.51, null]}, "seebeck_mass_in_electron_masses": {"300 K": [0.48, 0.48, 0.48, null], "600 K": [0.48, 0.48, 0.49, null], "900 K": [0.48, 0.49, 0.49, null]}, "highest_power_factor_over_relaxation_time_1e10_W_per_m_K2_s": {"300 K": 2.9, "600 K": 8.1, "900 K": 15}, "doping_at_that_power_factor_per_cm3": {"300 K": 3e+19, "600 K": 8e+19, "900 K": 2e+20}, "seebeck_coefficient_at_that_power_factor_microvolt_per_K": {"300 K": -133, "600 K": -132, "900 K": -131}, "gap_of_these_bands_eV": 5.41}, "structure": {"cell": {"a": 9.328, "b": 3.091, "c": 9.41}, "sites": [["Mg", "4c", 0.1017, 0.25, 0.1813], ["Mg", "4c", 0.1345, 0.25, 0.57], ["B", "4c", 0.173, 0.25, 0.87], ["O", "4c", 0.0285, 0.25, 0.8571], ["O", "4c", 0.2387, 0.25, 0.0025], ["O", "4c", 0.2569, 0.25, 0.7483], ["F", "4c", 0.0081, 0.25, 0.39]], "relaxed_in": "r²SCAN", "starting_structure": "a measured one from the Crystallography Open Database"}, "ground_state": {"method": "r²SCAN", "program": "dft", "energy_above_hull_meV_per_atom": 4, "magnetic_order": "none"}, "notes_on_the_results": {"notes": ["The bands have a gap of 5.41 eV, against a gap of 5.41 eV without spin–orbit coupling.", "Within 0.3 eV of their bottom, the conduction bands have minima at Γ (one valley).", "The sums count the calculated bands' states within 1.2 eV of the band edges, with BoltzTraP2's limit on the Fermi function's argument (fd._FD_XMAX) set to 60. For the second set, our script finds the mean squared velocity at each energy in bins of 0.005 meV, on up to eight randomly shifted k-meshes.", "BoltzTraP2 interpolated the bands from 464 k-points that symmetry leaves distinct, and misses further points near the edges by about 1 meV. The crystal's lattice planes lie up to 9.4 Å apart, so each k-point near a band edge was put on a line of 12 across the zone, at right angles to those planes. As a check, the sums were repeated with lines of half as many, and with a Fourier series that is smoother from one line to the next, each time with other random shifts. That changes the given tables of Seebeck coefficients and conductivities by 5% or less, with a coefficient's size taken as at least 86 μV/K and at most 500. Any that it changes by over 5%, or doesn't give, is null, as is an axis's coefficient wherever its conductivity is. So is any mass or power factor that rests on one, or itself changes by over 10%, or whose best doping isn't settled.", "A Seebeck coefficient is also null where the Fermi level would lie over 0.5 eV beyond the gap, which wasn't calculated."]}, "run_times": {"this_property": ["r²SCAN+SOC single point with band energies, 5 runs (28 atoms, 32 k-points): from 31 s (bands at 31 k-points) to 4.5 min (bands at 158 k-points) on 16 vCPUs, summing to 9.3 min.", "BoltzTraP2, band interpolation and Boltzmann transport, 3 runs (28 atoms, 14 bands): from 25 s (275 irreducible k-points) to 27 s (464 irreducible k-points) on 4 vCPUs (AMD EPYC), summing to 77 s.", "BoltzTraP2, band interpolation and search for valleys (28 atoms, 14 bands, 155 irreducible k-points): 3 s on 4 vCPUs (AMD EPYC).", "Together these used 2.6 vCPU-hours."]}}